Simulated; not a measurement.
{"material": "amorphous SiO₂/largely crystalline HfO₂ with an oxide layer of 75% Ga and 25% Al", "family": "dipole layers between amorphous silica and largely crystalline hafnia", "design": {"dopant": "Al", "codopant": "Ga", "share": 75}, "added_cations_1e14_per_cm2": {"Al": 1.81, "Ga": 5.44}, "method": "Learned potentials made this structure. NEP89 quenched the two films, and PET-MAD relaxed them, and then, with every mass set to 25 u, melted the middle of the stack at 5000 K, held it at 3200 K for 4.5 ps, cooled it to 1400 K in 9 ps and then to 100 K, and relaxed it. r²SCAN at 500 eV (PAW, Γ point, dipole correction) then relaxed it for up to 12 steps, towards 0.12 eV/Å. Atoms tagged 0 stayed where the potentials put them, and those tagged 2 moved as one body. The undoped stacks' and crystalline oxides' values were calculated beforehand in the DFT code, with the same PAW files. A threshold shift is the vacuum step of a blank, which is the same stack with a layer of HfO₂, less this stack's.", "check_against_measurements": "This method missed its check: for six elements, differences between mean shifts were 0.32 V off, where 0.25 was allowed and predicting no change gives 0.44. That supports a large change's direction, and not its size. The other quantities are unchecked. Measured with Al alone, in other stacks: +40 mV for each 10¹⁴/cm² (Suarez-Segovia et al., IEEE Electron Device Letters), and +0.12 V for 0.56 nm of its oxide (Zheng et al., IEEE Transactions on Electron Devices, 2022). No measured shift was compared for Ga.", "limits": "There is no silicon channel, gate metal or fixed charge, and the layer was put at the interface by hand. The potentials have no explicit long-range electrostatics. PET-MAD's energies favour large dipoles more than r²SCAN's do, so it probably exaggerates differences between layers. The slab's free faces can set its gap. The melt's height is fixed by an assumed volume for each oxide, which the added thickness mostly repeats.", "note": "This is one small glass. Its step scatters from glass to glass by 0.6 to 1.2 V, depending on the layer, so only the mean of many is a prediction. A state's shares are as the DFT code divides it among the atoms, and another division would give other shares.", "zero_of_the_shifts": "The blank only adds HfO₂ to HfO₂, which should shift nothing, yet its vacuum step lies 0.26 ± 0.05 V from that of the stack with no layer, for an unknown cause. So the zero of these shifts is unsure by about that much, and those from the blank were mostly more negative than the measured ones.", "threshold_shift_of_all_cells_V": {"mean": 0.098, "standard_error": 0.073, "cells": 128, "mean_from_the_stack_with_no_layer": 0.363}, "r2SCAN": {"vacuum_step_hafnia_less_silica_eV": -2.373, "slab_gap_eV": 3.751, "highest_filled_state_shares": {"O": 0.96, "Si": 0.03, "Hf": 0.0, "Ga": 0.01, "Al": 0.0}, "lowest_empty_state_shares": {"O": 0.56, "Si": 0.01, "Hf": 0.13, "Ga": 0.29, "Al": 0.01}, "threshold_shift_V": 1.397, "largest_force_left_eV_per_angstrom": 0.111, "dopants": {"Al": {"effective_coordination_number": 3.83, "oxygen_bond_angstrom": 1.77, "share_of_its_oxygens_on_Si": 0.5, "share_of_its_oxygens_on_Hf": 0.5}, "Ga": {"effective_coordination_number": 3.99, "oxygen_bond_angstrom": 1.865, "share_of_its_oxygens_on_Si": 0.29, "share_of_its_oxygens_on_Hf": 0.71}}, "Si_O_Si_bridges": 42, "oxygens_on_one_Si": 12, "O_O_bonds": 0}, "structure_from_the_learned_potentials": {"cell_angstrom": [10.5, 10.5, 29.0], "elements": "O O O O O O Si O Si Si Si O O O O O Si Si Si O O O O O O Si Si Si O O O Si O O O O Si O O O O Si O O O O Si Si O O Si Si O O Si O O O O O Si Si Si Si O O O Si O O O Si O O Hf O O Hf O Hf O O O Hf O Hf O O O O Hf O Hf Hf Hf Hf O O O O O O Hf O O O Hf O Hf O O O O Hf O O Hf Hf O O O Hf O O Hf O Hf O O O Hf Hf O O O Hf Hf O O O O Hf O O O O O O Ga O O O O Al Ga Ga Ga O O O O Ga Ga Al", "tags": "10111001101101000101001001100010000101111001000010001111001111100101010121112212222122111221211121121122211112112222121221122112211122122111222111111111111111111111", "positions_angstrom": [[7.917, 2.683, 9.861], [5.072, 6.774, 6.643], [5.727, 5.812, 9.973], [7.759, 4.325, 11.802], [1.422, 8.104, 12.026], [7.881, 7.636, 6.306], [1.552, 8.604, 6.648], [5.709, 8.41, 10.734], [4.177, 5.369, 9.948], [4.148, 9.952, 6.48], [8.269, 0.06, 11.77], [3.429, 6.442, 10.914], [2.979, 3.093, 6.55], [3.557, 2.443, 12.571], [3.766, 5.393, 8.372], [9.77, 1.144, 8.737], [4.413, 2.364, 6.781], [5.736, 8.882, 12.274], [8.202, 1.289, 9.141], [3.968, 3.838, 10.431], [1.189, 4.68, 8.132], [5.832, 3.13, 6.473], [1.645, 0.073, 12.593], [2.469, 7.542, 7.512], [9.342, 5.638, 5.584], [1.892, 6.626, 11.468], [3.898, 2.694, 14.121], [9.357, 4.074, 6.031], [6.7, 7.83, 8.497], [0.802, 9.751, 7.512], [1.112, 6.541, 10.046], [0.252, 5.694, 8.993], [4.373, 0.968, 5.933], [9.897, 6.681, 7.992], [2.63, 5.498, 6.05], [7.933, 6.839, 10.65], [3.447, 0.871, 8.934], [8.308, 1.647, 12.216], [0.772, 9.869, 10.104], [5.912, 2.401, 11.478], [9.418, 6.039, 12.615], [7.42, 2.819, 6.753], [1.883, 1.278, 8.751], [3.046, 6.4, 15.376], [0.444, 3.66, 5.943], [4.423, 2.023, 8.37], [1.805, 4.212, 6.675], [0.62, 0.262, 8.751], [3.458, 1.183, 14.718], [3.784, 10.035, 8.073], [9.432, 7.019, 6.452], [6.34, 7.835, 6.92], [6.136, 1.598, 16.606], [9.684, 4.988, 10.042], [6.52, 7.223, 9.979], [5.263, 7.637, 15.963], [8.34, 2.939, 5.345], [7.462, 1.465, 7.686], [6.047, 7.537, 13.122], [3.842, 1.032, 10.5], [4.338, 2.448, 11.17], [8.73, 5.546, 11.254], [4.443, 6.309, 16.221], [3.541, 6.37, 7.098], [8.438, 3.956, 7.429], [7.893, 0.062, 10.154], [2.795, 9.296, 5.775], [7.466, 2.802, 11.399], [5.598, 9.187, 6.355], [9.66, 9.787, 12.103], [0.24, 7.899, 5.909], [0.752, 9.582, 11.703], [7.822, 3.109, 21.637], [2.881, 3.72, 14.772], [2.761, 6.515, 19.356], [1.252, 1.638, 19.455], [7.821, 10.11, 21.637], [3.983, 1.356, 22.134], [8.155, 6.988, 15.187], [1.318, 6.605, 23.229], [7.866, 1.358, 23.594], [10.35, 6.607, 21.835], [10.349, 3.106, 21.837], [2.508, 3.175, 19.539], [2.613, 4.855, 23.605], [1.318, 3.105, 23.23], [1.579, 7.009, 17.713], [8.723, 4.362, 15.0], [9.024, 8.361, 20.104], [7.865, 4.857, 23.592], [6.572, 3.104, 23.224], [7.368, 8.125, 18.312], [9.235, 4.856, 22.121], [8.088, 3.182, 19.314], [5.366, 4.518, 18.319], [7.761, 9.871, 19.494], [0.172, 1.355, 23.65], [9.064, 4.805, 19.991], [8.84, 1.245, 19.859], [5.426, 1.354, 23.655], [6.094, 2.739, 19.291], [6.457, 5.609, 19.484], [1.318, 10.104, 23.23], [0.171, 4.856, 23.651], [2.572, 6.608, 21.648], [4.094, 6.204, 17.847], [8.665, 8.185, 16.75], [7.256, 3.979, 17.527], [5.002, 1.331, 18.282], [10.348, 10.105, 21.838], [2.413, 9.478, 15.104], [3.736, 1.367, 20.028], [5.096, 10.105, 21.842], [6.572, 6.604, 23.223], [2.613, 1.358, 23.606], [5.425, 8.354, 23.655], [6.935, 3.476, 15.591], [9.236, 1.356, 22.122], [0.715, 1.38, 16.424], [2.57, 3.11, 21.646], [7.823, 6.609, 21.636], [8.137, 6.589, 19.491], [8.453, 1.971, 15.446], [2.613, 8.357, 23.603], [3.985, 8.355, 22.132], [9.345, 6.436, 17.778], [1.48, 7.862, 15.865], [5.425, 4.855, 23.654], [7.864, 8.356, 23.591], [9.545, 2.826, 17.903], [2.487, 10.2, 19.52], [10.344, 0.915, 18.214], [0.171, 8.354, 23.652], [5.096, 3.105, 21.842], [0.795, 9.728, 18.732], [6.572, 10.104, 23.224], [9.236, 8.355, 22.121], [8.586, 10.373, 17.637], [4.432, 9.615, 12.835], [3.362, 8.376, 19.878], [5.097, 6.604, 21.84], [3.983, 4.855, 22.133], [2.57, 10.111, 21.647], [3.841, 4.842, 20.001], [7.031, 9.864, 12.521], [5.472, 2.997, 14.334], [1.758, 5.518, 12.63], [1.384, 4.86, 19.141], [7.569, 0.543, 16.145], [0.735, 4.326, 16.232], [5.937, 10.338, 19.117], [3.793, 3.094, 17.995], [0.445, 6.47, 14.861], [9.293, 5.92, 14.317], [2.339, 0.599, 16.099], [6.569, 7.905, 14.756], [9.91, 3.063, 16.035], [7.422, 9.384, 15.506], [3.283, 0.248, 17.655], [10.388, 8.89, 16.222], [5.39, 4.97, 16.179], [0.398, 5.436, 17.656], [1.891, 5.18, 14.42], [3.041, 10.28, 13.556]]}, "structure_after_r2SCAN": {"cell_angstrom": [10.5, 10.5, 29.0], "elements": "O O O O O O Si O Si Si Si O O O O O Si Si Si O O O O O O Si Si Si O O O Si O O O O Si O O O O Si O O O O Si Si O O Si Si O O Si O O O O O Si Si Si Si O O O Si O O O Si O O Hf O O Hf O Hf O O O Hf O Hf O O O O Hf O Hf Hf Hf Hf O O O O O O Hf O O O Hf O Hf O O O O Hf O O Hf Hf O O O Hf O O Hf O Hf O O O Hf Hf O O O Hf Hf O O O O Hf O O O O O O Ga O O O O Al Ga Ga Ga O O O O Ga Ga Al", "tags": "10111001101101000101001001100010000101111001000010001111001111100101010121112212222122111221211121121122211112112222121221122112211122122111222111111111111111111111", "positions_angstrom": [[7.926, 2.683, 9.866], [5.072, 6.774, 6.643], [5.724, 5.82, 9.98], [7.768, 4.333, 11.808], [1.416, 8.139, 12.012], [7.881, 7.636, 6.306], [1.552, 8.604, 6.648], [5.694, 8.412, 10.744], [4.172, 5.385, 9.945], [4.148, 9.952, 6.48], [8.256, 0.066, 11.772], [3.429, 6.471, 10.898], [2.979, 3.093, 6.55], [3.574, 2.478, 12.582], [3.766, 5.393, 8.372], [9.77, 1.144, 8.737], [4.413, 2.364, 6.781], [5.706, 8.907, 12.276], [8.202, 1.289, 9.141], [3.95, 3.858, 10.433], [1.189, 4.68, 8.132], [5.832, 3.13, 6.473], [1.623, 0.108, 12.615], [2.469, 7.542, 7.512], [9.342, 5.638, 5.584], [1.895, 6.664, 11.457], [3.913, 2.776, 14.124], [9.357, 4.074, 6.031], [6.7, 7.83, 8.497], [0.802, 9.751, 7.512], [1.107, 6.546, 10.045], [0.252, 5.694, 8.993], [4.373, 0.968, 5.933], [9.897, 6.681, 7.992], [2.63, 5.498, 6.05], [7.921, 6.855, 10.67], [3.447, 0.871, 8.934], [8.284, 1.65, 12.225], [0.769, 9.89, 10.114], [5.908, 2.428, 11.474], [9.421, 6.066, 12.616], [7.42, 2.819, 6.753], [1.883, 1.278, 8.751], [3.079, 6.501, 15.4], [0.444, 3.66, 5.943], [4.423, 2.023, 8.37], [1.805, 4.212, 6.675], [0.62, 0.262, 8.751], [3.472, 1.268, 14.729], [3.784, 10.035, 8.073], [9.432, 7.019, 6.452], [6.34, 7.835, 6.92], [6.172, 1.719, 16.652], [9.682, 4.999, 10.05], [6.513, 7.232, 9.983], [5.313, 7.751, 16.01], [8.34, 2.939, 5.345], [7.462, 1.465, 7.686], [5.98, 7.583, 13.172], [3.838, 1.051, 10.502], [4.333, 2.47, 11.165], [8.73, 5.562, 11.259], [4.478, 6.427, 16.243], [3.541, 6.37, 7.098], [8.438, 3.956, 7.429], [7.885, 0.066, 10.16], [2.795, 9.296, 5.775], [7.464, 2.814, 11.398], [5.598, 9.187, 6.355], [9.65, 9.805, 12.113], [0.24, 7.899, 5.909], [0.744, 9.615, 11.71], [7.842, 3.228, 21.674], [2.895, 3.81, 14.764], [2.793, 6.636, 19.366], [1.286, 1.756, 19.488], [7.841, 10.229, 21.675], [4.003, 1.474, 22.172], [8.187, 7.117, 15.179], [1.338, 6.723, 23.267], [7.886, 1.476, 23.632], [10.37, 6.725, 21.873], [10.369, 3.225, 21.875], [2.542, 3.293, 19.576], [2.633, 4.974, 23.643], [1.338, 3.223, 23.267], [1.6, 7.123, 17.731], [8.735, 4.476, 15.041], [9.044, 8.481, 20.144], [7.885, 4.976, 23.63], [6.592, 3.223, 23.262], [7.398, 8.246, 18.348], [9.255, 4.974, 22.159], [8.117, 3.296, 19.341], [5.397, 4.637, 18.351], [7.786, 9.992, 19.523], [0.192, 1.474, 23.688], [9.078, 4.921, 20.024], [8.873, 1.358, 19.891], [5.446, 1.473, 23.693], [6.12, 2.861, 19.321], [6.47, 5.756, 19.504], [1.338, 10.223, 23.268], [0.191, 4.975, 23.689], [2.592, 6.727, 21.686], [4.117, 6.321, 17.866], [8.679, 8.294, 16.767], [7.279, 4.089, 17.557], [5.035, 1.445, 18.323], [10.368, 10.223, 21.876], [2.434, 9.565, 15.127], [3.77, 1.485, 20.065], [5.116, 10.224, 21.88], [6.592, 6.722, 23.261], [2.633, 1.477, 23.644], [5.445, 8.472, 23.692], [6.946, 3.585, 15.619], [9.256, 1.474, 22.16], [0.76, 1.486, 16.466], [2.59, 3.228, 21.684], [7.843, 6.728, 21.674], [8.16, 6.712, 19.519], [8.486, 2.082, 15.493], [2.633, 8.476, 23.641], [4.005, 8.473, 22.17], [9.369, 6.55, 17.804], [1.491, 7.949, 15.866], [5.445, 4.973, 23.692], [7.884, 8.475, 23.629], [9.575, 2.944, 17.939], [2.51, 10.314, 19.553], [10.385, 1.032, 18.241], [0.191, 8.472, 23.689], [5.116, 3.224, 21.88], [0.811, 9.838, 18.791], [6.592, 10.222, 23.262], [9.256, 8.474, 22.159], [8.622, 10.48, 17.666], [4.414, 9.679, 12.823], [3.381, 8.491, 19.914], [5.117, 6.723, 21.878], [4.003, 4.973, 22.171], [2.59, 10.23, 21.685], [3.863, 4.962, 20.036], [7.024, 9.859, 12.527], [5.482, 3.09, 14.363], [1.781, 5.579, 12.644], [1.418, 4.974, 19.167], [7.598, 0.657, 16.177], [0.758, 4.429, 16.274], [5.961, 10.451, 19.161], [3.825, 3.205, 18.034], [0.458, 6.56, 14.861], [9.303, 6.016, 14.32], [2.376, 0.689, 16.121], [6.588, 8.034, 14.76], [9.926, 3.181, 16.066], [7.432, 9.501, 15.536], [3.314, 0.351, 17.691], [10.415, 8.974, 16.263], [5.419, 5.083, 16.211], [0.422, 5.547, 17.686], [1.918, 5.278, 14.428], [3.039, 10.362, 13.559]]}, "run_times": ["melt and quench of 2 cells with the learned potential PET-MAD, 64 runs (164 atoms): 2,758 to 4,999 s each on 4 vCPUs (AMD EPYC, Intel Xeon).", "r²SCAN relaxation, 128 runs (164 atoms): 114 to 558 s each on 16 vCPUs (AMD EPYC, Intel Xeon).", "HSE06 single point, 4 runs (164 atoms): 427 to 525 s each on 16 vCPUs (AMD EPYC)."]}